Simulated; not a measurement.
{"formula": "CuRu2O6", "space_group": "P4_2/mnm", "property": "relaxed structure and formation energy", "method": {"name": "r²SCAN+U (U = 3 eV on Cu)", "program": "dft", "known_error": "On oxides, oxysalts and halides of mono- and divalent Cu in our tests, each left out of the fit of its elements' energies, it missed measured formation enthalpies by 0.02 eV per atom on average. Its competing phases and elements may have used one too. Put on one zero, their energies agreed within 0.13 meV per atom in nine of ten, but about one magnetic run in fifty ended in another state."}, "notes": ["A learned potential took the relaxation's first steps, and DFT finished it. No distortion of lower symmetry was looked for, except any that an order of spins or orbitals brings, so the crystal may be unstable against one.", "The hull is built from a list of measured and predicted phases of these elements, in the same method. Most of those were relaxed by a learned potential and then loosely by DFT, which in a few left the potential's cell as it was.", "The energies of the metals with a U, and of O₂, F₂ and Cl₂, each have a shift that is fitted to measured formation enthalpies.", "The states at the Fermi level are averaged over about 0.1 eV.", "A label such as O1 counts that element's sites, in the structure's order.", "The formation energy is relative to Cu's fitted energy, hcp Ru and O₂'s fitted energy.", "Our list of phases has no other structure of this formula, so none was compared.", "The calculation leaves out spin–orbit coupling, which is strong on Ru, and can change or remove the moments, and with them the order and any gap.", "r²SCAN+U can choose the wrong magnetic order, or give one to a crystal that really has none."], "caution": "Some of these results are doubtful; see the notes after them.", "structure": {"cell": {"a": 4.506, "c": 9.156}, "sites": [["Cu", "2a", 0, 0, 0], ["Ru", "4e", 0, 0, 0.3323], ["O", "4f", 0.3067, 0.3067, 0], ["O", "8j", 0.2959, 0.2959, 0.3234]], "relaxed_in": "r²SCAN+U (U = 3 eV on Cu)", "before_relaxation": {"source": "a guess, made by putting other elements into another crystal's structure, and relaxing or resizing it with learned potentials", "space_group": "P4_2/mnm", "cell": {"a": 4.474, "c": 9.198}, "sites": [["Cu", "2a", 0, 0, 0], ["Ru", "4e", 0, 0, 0.3335], ["O", "4f", 0.3072, 0.3072, 0], ["O", "8j", 0.2974, 0.2974, 0.3258]]}}, "values": {"formation_energy_eV_per_atom": -1.061, "energy_above_hull_meV_per_atom": 1, "band_gap_eV": 0.0, "states_at_fermi_level_per_eV_per_atom": 0.32, "unenhanced_sommerfeld_coefficient_mJ_per_K2_per_mol_of_atoms": 0.76, "density_g_per_cm3": 6.46, "volume_Å3_per_atom": 10.33, "magnetic_order": "ferrimagnetic", "kind_of_order_is_decided_in_this_method": true, "net_moment_μB_per_formula_unit": 0.43, "dimensions_of_bonding": 3, "is_polar": false, "nearest_neighbours_Å": {"Ru–O": 1.89, "Cu–O": 1.95}, "neighbours": {"Cu": "6 O (2 at 1.95 and 4 at 2.07 Å) [CuO₆ octahedron, angles 78 to 102°]", "Ru": "6 O (2 at 1.89, 2 at 1.93 and 2 at 1.97 Å) [RuO₆ octahedron, angles 78 to 99°]", "O1": "1 Cu at 1.95 Å and 2 Ru at 1.97 Å", "O2": "2 Ru at 1.89 and 1.93 Å and 1 Cu at 2.07 Å"}, "shortest_distances_of_other_pairs_Å": {"Cu–Ru": 3.04, "Ru–Ru": 3.07}, "lowest_mixture_of_other_formulas": [{"formula": "Ru2O5", "space_group": "C2/c", "share_of_atoms": 0.778, "formation_energy_eV_per_atom": -1.136, "structure_is_from": "Alexandria"}, {"formula": "CuO", "space_group": "P4_2/mmc", "share_of_atoms": 0.222, "formation_energy_eV_per_atom": -0.803, "structure_is_from": "the Materials Project"}], "energy_above_that_mixture_meV_per_atom": 1}, "notes_on_the_results": {"notes": ["The relaxed crystal is itself among the listed phases, one built by analogy with a form of MgRu₂O₆.", "In its magnetic order, a distortion strains the crystal by up to 0.3% and shifts atoms by up to 0.03 Å, which is averaged out in the structure that is given. Before that averaging, half of Cu has 6 O (2 at 1.97 and 4 at 2.05 Å) and half has 6 O (2 at 1.94 and 4 at 2.10 Å).", "Occupations of the d shells' natural orbitals, out of 1 for each spin, with U = 3 eV on Cu: half of Cu, majority 1.00, 0.99 × 2, 0.97, 0.96 and minority 1.00, 0.99 × 2, 0.79, 0.58; half of Cu, majority 1.00, 0.99 × 2, 0.97, 0.95 and minority 1.00, 0.99 × 2, 0.94, 0.47.", "The electrons with a U may settle in several states, and this is the lowest that a search found in this cell.", "The crystal comes out as a metal with its U, which suits insulators: a U favours moments, and an order of charges or orbitals that would open a gap can be missed."]}, "run_times": {"relaxation_and_ground_state": ["The learned potential PET-MAD, first guess at the structure, which DFT may not use (18 atoms): 10 s on 4 vCPUs (Intel Xeon).", "r²SCAN+U single point, 15 runs (18 atoms): from 9 s (32 k-points, spin-polarised, light settings) to 38 s (144 k-points, spin-polarised, light settings) on 4 vCPUs (AMD EPYC), summing to 5.2 min.", "r²SCAN+U single point, 13 runs (spin-polarised): from 16 s (36 atoms, 72 k-points, light settings) to 43 s (18 atoms, 486 k-points) on 16 vCPUs, summing to 5.0 min.", "r²SCAN+U search for the lowest filling of the orbitals, 3 runs (18 atoms, 16 k-points, spin-polarised, light settings): 14 to 71 s each on 4 vCPUs (AMD EPYC), summing to 2.1 min.", "r²SCAN+U relaxation, 9 runs (18 atoms, spin-polarised): from 20 s (196 k-points, 6 steps) to 72 s (196 k-points, 9 steps) on 16 vCPUs (AMD EPYC), summing to 5.7 min.", "r²SCAN+U single point, 2 runs (36 atoms, 72 k-points, spin-polarised, light settings): 84 s to 3.4 min each on 16 vCPUs (AMD EPYC).", "r²SCAN+U single point, 7 runs (18 atoms, spin-polarised): from 86 s (144 k-points, light settings) to 4.3 min (75 k-points) on 4 vCPUs (AMD EPYC), summing to 15 min.", "r²SCAN+U single point with band energies (18 atoms, 486 k-points, bands at 213 k-points, spin-polarised): 41 s on 16 vCPUs (AMD EPYC).", "Together these used 5.9 vCPU-hours."]}}